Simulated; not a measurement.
{"formula": "NdPS", "space_group": "Pnma", "property": "point defect", "of": {"defect": "P vacancy"}, "method": {"name": "DD-RSH-CAM supercell at one k-point, with the atoms held where r²SCAN left them after a search in PBEsol, and corrected for its size", "program": "VASP 6.6.1, with our DFT code for the band gap and the permittivities, and pydefect 0.10.1 for the correction"}, "notes": ["Charges from +3 to −1 were calculated, in a supercell of 96 atoms whose images lie 11.2 Å apart. There, at one mean-value k-point, away from Γ, VASP relaxed 17 defect structures with PBEsol, and then, with r²SCAN, the best at each charge that the defect held. A relaxation stops, often at its first step in the second functional, once it is predicted to gain under 4 meV more in the first or 8 meV in the second, and that gain is counted. One that runs out of steps may have up to 50 meV left. The size correction (after Kumagai and Oba) uses a static permittivity of 15.6 to 17.6 by axis.", "VASP then ran DD-RSH-CAM on five of the defect's structures and on the perfect cell, with the atoms held. Those are the states that were stable in r²SCAN or might become so, and the hybrid hasn't tested any other charge. The valence-band top is the perfect cell's highest level, moved by r²SCAN's step from its k-point to the true top, and the gap of 0.8 eV is DD-RSH-CAM's by our DFT code. The 4f electrons of Nd are held in the core, so any band edge, level or trapping that they would bring is left out. DD-RSH-CAM's share of exact exchange falls from 100% at short range to 10% at long range, which is the inverse of the crystal's electronic permittivity, and is half way between at 0.4 Å.", "Only the nearest neighbours are listed, so longer bonds may be left out.", "The remaining notes are on the crystal's structure and ground state.", "Nd is calculated as trivalent, with its 4f electrons held in the core, so their moment and levels are left out. Its PAW file is pslibrary's, regenerated with an added f projector that was set by agreement with VASP."], "caution": "Some of these results are doubtful; see the notes after them.", "structure": {"cell": {"a": 5.586, "b": 5.517, "c": 17.196}, "sites": [["Nd", "4c", 0.0164, 0.25, 0.148], ["Nd", "4c", 0.483, 0.25, 0.8626], ["P", "8d", 0.1949, 0.5451, 0.9972], ["S", "4c", 0.0124, 0.25, 0.3175], ["S", "4c", 0.4844, 0.25, 0.6894]], "relaxed_in": "r²SCAN", "starting_structure": "a calculated one from the Materials Project"}, "values": {"host_band_gap_eV": 0.78, "stable_charges": [2, 1, 0, -1], "transition_levels": [{"charges": "+2/+1", "above_valence_band_eV": 0.11, "below_conduction_band_eV": 0.67}, {"charges": "+1/0", "above_valence_band_eV": 0.34, "below_conduction_band_eV": 0.44}, {"charges": "0/-1", "above_valence_band_eV": 0.44, "below_conduction_band_eV": 0.34}]}, "ground_state": {"method": "r²SCAN", "program": "our DFT code", "energy_above_hull_meV_per_atom": 0, "magnetic_order_without_4f_moments": "none"}, "notes_on_the_results": {"notes": ["As the Fermi level rises through the gap, the defect's charge goes from +2 to +1, then 0, then −1. (+2/+1) lies 0.11 eV above the valence-band top and 0.67 eV below the conduction-band bottom. (+1/0) lies 0.34 eV above the valence-band top and 0.44 eV below the conduction-band bottom. (0/−1) lies 0.44 eV above the valence-band top and 0.34 eV below the conduction-band bottom.", "Counting from the valence-band top, the study from r²SCAN's energies, in HSE06's gap of 0.8 eV, has (+2/+1) at 0.12 eV; (+1/0) at 0.13 eV; (0/−1) at 0.39 eV. That puts (+2/+1) 0.64 eV, (+1/0) 0.64 eV and (0/−1) 0.37 eV below HSE06's conduction-band bottom.", "At a charge of +1, one P atom nearby moves 1.0 Å, to lie between two empty sites, and then has 2 P at 2.29 to 2.35 Å. At a charge of 0, with one unpaired electron and 64% of the atoms' spin on two P, one P atom nearby moves 2.3 Å, into the empty site (so that the vacancy is then on that atom's site), and then has 1 P at 2.20 Å. At a charge of +2, with one unpaired electron, one P atom nearby moves 1.2 Å, to lie between two empty sites, and then has 2 P at 2.26 Å. At a charge of −1, one P atom nearby moves 2.3 Å, into the empty site (so that the vacancy is then on that atom's site), and then has 1 P at 2.20 Å.", "That near the valence-band top, and at so high a charge, (+2/+1) may not lie in the gap at all, given the error of the correction for the cell's size.", "The charges +1 and 0 are stable by 0.12 eV at most, which is within this method's error, so they may not all be stable.", "The remaining notes are on the crystal's structure and ground state.", "Learned potentials relaxed some other structures of this formula and put them higher, and DFT didn't calculate them, so one may still be lower.", "In r²SCAN, a gap as narrow as this crystal's is often half the real one, or less."], "on_the_method": {"known_error": "This sort of defect wasn't checked systematically, but donors' levels deeper than 0.1 eV were 0.4 eV from measured ones on average, and anion vacancies' 0.2 eV."}}, "run_times": {"this_property": ["Our DFT code, r²SCAN DFPT permittivity and Born charges with their ground state (24 atoms, 50 k-points, 6×6×6 k-mesh for the field's response in a reduced basis): 6.4 min on 16 vCPUs (AMD EPYC).", "Our DFT code, RPA@r²SCAN dielectric matrix at one q-point with its ground state (24 atoms, 2 k-points, 2,210 empty bands, 100 eV screening cutoff): 2.5 min on 16 vCPUs (Intel Xeon).", "Our DFT code, DD-RSH-CAM single point (24 atoms, 36 k-points): 7.2 min on 32 vCPUs (Intel Xeon).", "Our DFT code, DD-RSH-CAM's screened stand-in single point with band energies (24 atoms, 36 k-points, bands at 5 k-points): 5.8 min on 32 vCPUs (AMD EPYC).", "Our DFT code, r²SCAN single point (24 atoms, 18 k-points): 12 s on 4 vCPUs (AMD EPYC).", "Our DFT code, HSE06 single point with band energies (24 atoms, 36 k-points, bands at 5 k-points): 7.1 min on 32 vCPUs (AMD EPYC).", "Our DFT code, r²SCAN single point with band energies (24 atoms, 36 k-points, bands at 4 k-points): 25 s on 4 vCPUs (AMD EPYC).", "Our DFT code, r²SCAN DFPT Γ-point phonons, permittivity and Born charges with their ground state (24 atoms, 50 k-points, 6×6×6 k-mesh for the field's response in a reduced basis): 22 min on 16 vCPUs (AMD EPYC).", "pydefect, finite-size charge corrections, 42 runs: 2 to 5 s each on 4 vCPUs (AMD EPYC), summing to 2.2 min.", "Its runs, timed or not, include those on the perfect crystal, and the semilocal search for the defect's structures."]}}